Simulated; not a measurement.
{"formula": "Sr(OH)I·4H2O", "space_group": "P-1", "property": "electric field gradients and quadrupole couplings", "method": {"name": "r²SCAN+rVV10", "program": "dft", "known_error": "In our tests on 74 crystals, 83 quadrupole couplings of various elements lay typically 10% from the measured ones, and within 25% four times in five, though small ones can be far off."}, "notes": ["The gradients are for atoms at rest. Vzz is the tensor's principal value of largest size. A coupling is the size of eQVzz/h, for the isotope's tabulated quadrupole moment Q (Stone, IAEA, INDC(NDS)-0833, 2021). A site's number counts its element's sites in the structure's order.", "Spin–orbit coupling is left out, which can move the gradients at and beside I. In our tests it moved some heavy elements' by next to nothing, and Bi's in Bi₂Se₃ by over half.", "Our tests had no ²H. Where water or a CH₃, NH₃ or NH₄ group turns, a measured coupling is an average, and can be far smaller.", "The remaining notes are on the crystal's structure and ground state.", "The gap in r²SCAN+rVV10 is typically 20 to 30% too narrow, by our tests.", "With spin–orbit coupling a gap in r²SCAN+rVV10 is usually too narrow, so it needn't be nearer the real one than the gap without."], "caution": "Some of these results are doubtful; see the notes after them.", "structure": {"cell": {"a": 5.931, "b": 7.709, "c": 8.035, "alpha": 89.97, "beta": 91.91, "gamma": 107.52}, "sites": [["Sr", "2i", 0.1734, 0.2833, 0.0307], ["O", "2i", 0.1395, 0.5669, 0.851], ["O", "2i", 0.1733, 0.9937, 0.8505], ["O", "2i", 0.2018, 0.8207, 0.1743], ["O", "2i", 0.4528, 0.5909, 0.1555], ["O", "2i", 0.4804, 0.1527, 0.1702], ["H", "2i", 0.0981, 0.5363, 0.7343], ["H", "2i", 0.1429, 0.8073, 0.2873], ["H", "2i", 0.1383, 0.0169, 0.735], ["H", "2i", 0.2906, 0.6717, 0.8474], ["H", "2i", 0.3111, 0.9505, 0.1684], ["H", "2i", 0.3125, 0.9443, 0.8438], ["H", "2i", 0.3625, 0.6804, 0.1632], ["H", "2i", 0.4644, 0.1731, 0.2878], ["H", "2i", 0.4855, 0.4144, 0.7311], ["I", "2i", 0.1668, 0.2848, 0.4903]], "relaxed_in": "r²SCAN+rVV10", "starting_structure": "a guess, made by putting other elements into another crystal's structure, and relaxing or resizing it with learned potentials"}, "values": {"sites": {"Sr": {"Vzz_1e21_V_per_m2": 5.66, "asymmetry": 0.42, "isotope": "87Sr", "quadrupole_coupling_size_MHz": 41.7, "highest_NQR_line_MHz": 6.86}, "O1": {"Vzz_1e21_V_per_m2": -12.5, "asymmetry": 0.91, "isotope": "17O", "quadrupole_coupling_size_MHz": 7.75, "highest_NQR_line_MHz": 2.08}, "O2": {"Vzz_1e21_V_per_m2": -12.7, "asymmetry": 0.86, "isotope": "17O", "quadrupole_coupling_size_MHz": 7.83, "highest_NQR_line_MHz": 2.12}, "O3": {"Vzz_1e21_V_per_m2": -11.6, "asymmetry": 0.95, "isotope": "17O", "quadrupole_coupling_size_MHz": 7.2, "highest_NQR_line_MHz": 1.92}, "O4": {"Vzz_1e21_V_per_m2": -12.5, "asymmetry": 0.88, "isotope": "17O", "quadrupole_coupling_size_MHz": 7.74, "highest_NQR_line_MHz": 2.09}, "O5": {"Vzz_1e21_V_per_m2": 11.7, "asymmetry": 0.22, "isotope": "17O", "quadrupole_coupling_size_MHz": 7.26, "highest_NQR_line_MHz": 2.16}, "H1": {"Vzz_1e21_V_per_m2": 3.97, "asymmetry": 0.1, "isotope": "2H", "quadrupole_coupling_size_MHz": 0.274, "highest_NQR_line_MHz": 0.213}, "H2": {"Vzz_1e21_V_per_m2": 3.73, "asymmetry": 0.09, "isotope": "2H", "quadrupole_coupling_size_MHz": 0.257, "highest_NQR_line_MHz": 0.199}, "H3": {"Vzz_1e21_V_per_m2": 3.95, "asymmetry": 0.11, "isotope": "2H", "quadrupole_coupling_size_MHz": 0.273, "highest_NQR_line_MHz": 0.212}, "H4": {"Vzz_1e21_V_per_m2": 2.34, "asymmetry": 0.16, "isotope": "2H", "quadrupole_coupling_size_MHz": 0.162, "highest_NQR_line_MHz": 0.128}, "H5": {"Vzz_1e21_V_per_m2": 2.15, "asymmetry": 0.16, "isotope": "2H", "quadrupole_coupling_size_MHz": 0.149, "highest_NQR_line_MHz": 0.117}, "H6": {"Vzz_1e21_V_per_m2": 2.35, "asymmetry": 0.15, "isotope": "2H", "quadrupole_coupling_size_MHz": 0.162, "highest_NQR_line_MHz": 0.128}, "H7": {"Vzz_1e21_V_per_m2": 2.8, "asymmetry": 0.14, "isotope": "2H", "quadrupole_coupling_size_MHz": 0.194, "highest_NQR_line_MHz": 0.152}, "H8": {"Vzz_1e21_V_per_m2": 4.19, "asymmetry": 0.02, "isotope": "2H", "quadrupole_coupling_size_MHz": 0.29, "highest_NQR_line_MHz": 0.219}, "H9": {"Vzz_1e21_V_per_m2": 3.81, "asymmetry": 0.1, "isotope": "2H", "quadrupole_coupling_size_MHz": 0.264, "highest_NQR_line_MHz": 0.205}, "I": {"Vzz_1e21_V_per_m2": 6.48, "asymmetry": 0.91, "Vzz_axis": "at 22° to the line to its nearest atom, an H", "isotope": "127I", "quadrupole_coupling_size_MHz": 108, "highest_NQR_line_MHz": 28.9}}}, "ground_state": {"method": "r²SCAN+rVV10", "program": "dft", "energy_above_hull_meV_per_atom": 0, "magnetic_order": "none"}, "notes_on_the_results": {"notes": ["By Löwdin's projections, I's p orbital along the axis of Vzz holds 1.81 electrons, and the two across it 1.89 each on average. These counts move charge from anions to cations, so they compare only between sites with like neighbours, and to about 0.03 electron. In our tests an imbalance of under 0.2 electron followed the gradient poorly.", "Where the asymmetry is near 1, Vzz's sign and axis say little."]}, "run_times": {"this_property": ["r²SCAN+rVV10 single point with electric field gradients (32 atoms, 120 k-points): 16 s on 16 vCPUs (Intel Xeon).", "r²SCAN+rVV10 single point (32 atoms, 120 k-points): 31 s on 16 vCPUs (Intel Xeon).", "Together these used 13 vCPU-minutes."]}}